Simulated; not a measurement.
{"formula": "Mg2Tl", "space_group": "P-62m", "property": "optical response and colour of a metal", "method": {"name": "r²SCAN", "program": "dft", "known_error": "In our tests on 21 metals, its reflectance near 633 nm missed the measured one by 4 percentage points in the median, but by 19 to 28 in copper, TiN and AuAl₂, and in an earlier test by 38 in VN."}, "notes": ["The spectrum is that of independent particles, without local fields or spin–orbit coupling. The free electrons' damping isn't calculated, but taken as 0.1 eV. The transitions between bands are smeared by 0.1 eV, and their lifetimes, which would smooth peaks and dips, are left out.", "A reflectance is a flat surface's at normal incidence, and the colour is that of its mirror reflection in daylight. They and ε are means over polarisations. The film is free-standing and has that mean ε, and the sunlight is AM1.5G. The sphere is far smaller than the wavelength, and a value for a range is a mean over photon energy.", "The lowest plasmon is taken as the first energy at which ε₁ rises through zero with an ε₂ under 2, or under 5 if that zero is sharp. The strongest peak of energy loss can lie far higher. Over 8 eV ε₁ often grazes zero, so the plasmon can be many eV wide, and another zero could have counted. Its energy hasn't been tested against measurement."], "structure": {"cell": {"a": 8.116, "c": 3.633}, "sites": [["Mg", "3f", 0.3762, 0, 0], ["Mg", "3g", 0.7171, 0, 0.5], ["Tl", "1a", 0, 0, 0], ["Tl", "2d", "1/3", "2/3", 0.5]], "relaxed_in": "r²SCAN", "starting_structure": "a calculated one from the Materials Project"}, "values": {"unscreened_plasma_energy_of_free_electrons_eV": 5.28, "least_unscreened_plasma_energy_over_polarisations_eV": 4.21, "polarisation_of_plasmon_and_onset": "along c", "lowest_plasmon_eV": 10.9, "interband_onset_eV": null, "reflectance_percent": {"450 nm": 78, "550 nm": 77, "633 nm": 75, "650 nm": 75}, "permittivity_at_633_nm": {"ε1": -24, "ε2": 40}, "interband_ε2": {"0.5 eV": 37, "0.75 eV": 40, "1 eV": 47, "1.25 eV": 45, "1.5 eV": 66, "2 eV": 37, "3 eV": 10, "5 eV": 1.7}, "plasmonic_quality_−ε1/ε2_at_633_nm": 0.6, "colour_CIELAB": {"L*": 90, "a*": 0, "b*": -1, "C*": 1}, "sunlight_absorbed_by_an_opaque_piece_percent": 26, "daylight_through_a_10_nm_film_percent": 11, "width_of_hyperbolic_range_eV": 0.0, "absorption_of_a_small_sphere_in_water_um2_per_um3": {"400 to 700 nm": 7.4, "700 to 1350 nm": 2.4}, "mean_interband_ε2_from_800_to_2500_nm": 47}, "ground_state": {"method": "r²SCAN", "program": "dft", "energy_above_hull_meV_per_atom": 0, "magnetic_order": "none"}, "notes_on_the_results": {"notes": ["The free electrons' plasma energy is 5.28 eV (4.2 across c and 6.9 along c). The plasmon is given for light polarised along c, where the crystal conducts best. With the transitions between bands, the lowest plasmon lies at 10.90 eV, where that polarisation's ε₁ rises through zero and ε₂, with the free electrons' part, is 0.27.", "Up to 8 eV, the mean ε₂ of the transitions between bands has a local peak of 67 at 1.5 eV. For light polarised along c, the ε₂ of the transitions between bands is already over 1 at 0.3 eV, the lowest energy that is looked at, so no onset is given. A clear window, in which it stays under 1 just above the plasmon, is looked for only where the plasmon lies under 5 eV.", "The absorption of a small sphere of it in water has no strong, clear peak between 0.5 and 5 eV, but rises to 130 μm² per μm³ by 5 eV. The sphere's plasmon needs ε₁ near −3.5 and a small ε₂.", "From 0.58 eV to 1.51 eV, ε₁ is negative for one polarisation and positive for another. But to count as hyperbolic it has to be larger in size than ε₂ in both, and no such range is 0.05 eV wide. Within that stretch it comes nearest at 0.74 eV, where ε is 29 + 46i across c and −63 + 46i along c."]}, "run_times": {"this_property": ["r²SCAN single point with independent-particle optics (9 atoms, 324 k-points, 59 empty bands): 23 min on 4 vCPUs (AMD EPYC)."]}}